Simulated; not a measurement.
{"material": "Hf0.5Zr0.5O2 with Ge on 25% of the cation sites, stress-free", "series": ["Hf0.5Zr0.5O2 with n Ge on cation sites, in a cell of 32 formula units, stress-free: the number n changes", "Hf0.5Zr0.5O2 with 8 X on cation sites, in a cell of 32 formula units, stress-free: the element X changes", "Fluorite oxides with 8 Ge on cation sites, in a cell of 32 formula units, stress-free: the host changes"], "method": "Plane-wave PAW DFT in our DFT code, with static nuclei, in a neutral periodic cell of 32 formula units, Hf12Zr12Ge8O64. Structures were searched with the learned potential PET-MAD, which also proposed the steps, and relaxed on r²SCAN+rVV10's forces at the k-point (¼, ¼, ¼). Values in r²SCAN, PBEsol and LDA are each relaxed again in that functional, on its own lattice, and HSE06's are single points on the r²SCAN+rVV10 structures. Energies, gaps and charges are taken on four k-points that include Γ, after a search for lower electronic states, which also tries spin in the main method, and in the others if the gap is narrow. A gap is between the last filled and the first empty level there, a defect's included. The smooth cutoff is centred at 570 eV, or 510 eV in HSE06. The cell's edges are free and its angles held, but for the monoclinic phase's own. The polar phase's long axis is a, its polar and spacer layers alternate along b, and its polar axis is c. Space groups are those of the pure oxides. Each phase was tested for a plateau by relaxing its atoms further, towards 0.001 eV/Å, and then its cell if they moved, and any fall of over 0.5 meV per formula unit was kept. The cations are in one fixed quasi-random arrangement. Coordinations are Hoppe's effective ones, with their weighted bond lengths. The search for the tetragonal phase leans against forms in which Hf and Zr lose their eighth bond, and of two searches for a sevenfold phase, one that keeps it whole is preferred to one that half collapses. Two cells' levels are lined up by the mean electrostatic potential at their O atoms. There is no vibrational, surface or interface energy.", "known_errors": ["The checks against measurements give mean differences, for r²SCAN+rVV10 unless another method is named. Our marks were set beforehand. A value's is in brackets, and changes between compositions or stresses have to be within 50% of their size, with 80% going the right way.", "The polar phase's lattice constants, against measured ones of HfO2 with Ce, Y or Zr and of ZrO2: 0.6% off on 16 values (mark 1%). This met our marks.", "The HSE06 gap, against a film of Hf0.5Zr0.5O2: 6% too high on 1 value (mark 10%). This met our marks.", "The tetragonal phase's energy over the monoclinic's at 0 K, against the heats of that change in hot HfO2 and ZrO2: 28% too high on 2 values (mark 30%); the change is 98% off. This missed our marks.", "Whether the dopants with which one lab found a high remanent polarisation (Y, La, Sr, Ba, Nd, Sm and Er) favour polar over monoclinic HfO2, at 6.25%, more than those with a low one (Al, Ga, In, Mg, Co and Ni): 42 of 42 pairs go the right way. This met our marks. The order within either group wasn't tested.", "Which way HfO2's phases move with more Y, Sr, Ba, Mg or Ce, against experiment: 5 of 6 go the right way. This met our marks. The wrong one is Mg's.", "Other dopants weren't checked, nor the effects of vacancies or strain.", "VASP's r²SCAN+rVV10 differs by 6% on 23 energies (of 36 meV per formula unit on average).", "In undoped crystals, on 33 energies (of 47 meV per formula unit on average), the differences from the RPA are 6% for r²SCAN+rVV10, 33% for r²SCAN, 13% for PBEsol, 35% for LDA and 50% for HSE06.", "A doped cell's stress-free phases are searched twice, the second time harder. So a lower form may remain.", "Another quasi-random arrangement of the dopants changed 84 energies between phases by 24% on average, and 28 meV per formula unit at most."], "doubts": ["Some of these results are doubtful; see the notes after them."], "energy_over_the_monoclinic_phase_meV_per_formula_unit": {"antipolar orthorhombic (Pbca)": {"r²SCAN+rVV10": 128.4, "r²SCAN": 141.8, "PBEsol": 131.2, "LDA": 121.3, "HSE06": 150.0, "methods_agree_on_the_sign": "yes"}, "tetragonal (P4₂/nmc)": {"r²SCAN+rVV10": -7.7, "r²SCAN": 1.1, "PBEsol": 6.2, "LDA": -6.3, "HSE06": 6.0, "methods_agree_on_the_sign": "no"}}, "lowest_of_these": {"r²SCAN+rVV10": "tetragonal", "r²SCAN": "monoclinic or tetragonal (within 2 meV)", "PBEsol": "monoclinic", "LDA": "tetragonal", "HSE06": "monoclinic"}, "r²SCAN+rVV10_over_the_polar_phase_in_two_other_quasi_random_arrangements_searched_once_meV_per_formula_unit": ["no polar phase was found", "no polar phase was found"], "phases": {"polar orthorhombic (Pca2₁)": {"search": "PET-MAD relaxed 27 starts, of which 0 kept this phase, and r²SCAN+rVV10 refined 2.", "not_found": "In r²SCAN+rVV10 it relaxed to a structure nearer to the tetragonal phase. It ended 0.37 Å rms from the pure tetragonal phase, with 3 atoms over 0.7 Å from its sites, and 32% of the way to the Pbcn phase. That end lies at -7.7 meV per formula unit from the monoclinic phase."}, "monoclinic (P2₁/c)": {"search": "PET-MAD relaxed 51 starts, of which 51 kept this phase, and r²SCAN+rVV10 refined 3.", "r²SCAN+rVV10": {"a_b_c_A": [5.362, 5.017, 4.998], "angles_deg": [90.0, 90.0, 96.5], "volume_per_cation_site_A3": 33.4, "by_element": {"Ge": {"coordination": 5.4, "bond_A": 1.899, "bader_charge_e": 2.53}, "Hf": {"coordination": 6.1, "bond_A": 2.096, "bader_charge_e": 2.72}, "Zr": {"coordination": 6.0, "bond_A": 2.105, "bader_charge_e": 2.69}, "O": {"coordination": 2.8, "bond_A": 2.034, "bader_charge_e": -1.33}}}, "r²SCAN": {"a_b_c_A": [5.384, 5.031, 5.016], "angles_deg": [90.0, 90.0, 96.8]}, "PBEsol": {"a_b_c_A": [5.348, 5.024, 5.016], "angles_deg": [90.0, 90.0, 97.1]}, "LDA": {"a_b_c_A": [5.291, 4.984, 4.978], "angles_deg": [90.0, 90.0, 97.1]}, "gap_eV": {"r²SCAN+rVV10": 3.9, "r²SCAN": 3.89, "PBEsol": 3.16, "LDA": 3.26, "HSE06": 5.04}}, "antipolar orthorhombic (Pbca)": {"search": "PET-MAD relaxed 51 starts, of which 34 kept this phase, and r²SCAN+rVV10 refined 3.", "r²SCAN+rVV10": {"a_b_c_A": [5.175, 4.974, 5.053], "volume_per_cation_site_A3": 32.52, "by_element": {"Ge": {"coordination": 5.1, "bond_A": 1.876, "bader_charge_e": 2.5}, "Hf": {"coordination": 6.6, "bond_A": 2.123, "bader_charge_e": 2.73}, "Zr": {"coordination": 6.6, "bond_A": 2.139, "bader_charge_e": 2.69}, "O": {"coordination": 2.9, "bond_A": 2.042, "bader_charge_e": -1.33}}}, "r²SCAN": {"a_b_c_A": [5.189, 4.988, 5.068]}, "PBEsol": {"a_b_c_A": [5.176, 4.974, 5.049]}, "LDA": {"a_b_c_A": [5.13, 4.933, 5.004]}, "gap_eV": {"r²SCAN+rVV10": 3.67, "r²SCAN": 3.68, "PBEsol": 2.96, "LDA": 3.02, "HSE06": 4.81}}, "tetragonal (P4₂/nmc)": {"search": "PET-MAD relaxed 75 starts, of which 59 kept this phase, and r²SCAN+rVV10 refined 8.", "r²SCAN+rVV10": {"a_b_c_A": [5.275, 4.96, 5.013], "volume_per_cation_site_A3": 32.79, "by_element": {"Ge": {"coordination": 4.7, "bond_A": 1.851, "bader_charge_e": 2.52}, "Hf": {"coordination": 6.1, "bond_A": 2.104, "bader_charge_e": 2.73}, "Zr": {"coordination": 6.2, "bond_A": 2.124, "bader_charge_e": 2.69}, "O": {"coordination": 2.6, "bond_A": 2.016, "bader_charge_e": -1.33}}, "rms_shift_from_the_pure_phase_A": 0.37, "share_of_Hf_and_Zr_with_eight_bonds_of_those_that_vacancies_allow": 0.38}, "r²SCAN": {"a_b_c_A": [5.303, 4.971, 5.026]}, "PBEsol": {"a_b_c_A": [5.264, 4.963, 5.013]}, "LDA": {"a_b_c_A": [5.18, 4.932, 4.97]}, "gap_eV": {"r²SCAN+rVV10": 4.19, "r²SCAN": 4.17, "PBEsol": 3.5, "LDA": 3.63, "HSE06": 5.35}}, "non-polar orthorhombic (Pbcn)": {"search": "PET-MAD relaxed 51 starts, of which 51 kept this phase, and r²SCAN+rVV10 refined 2.", "not_found": "In r²SCAN+rVV10 it relaxed to a structure nearer to the polar phase. It ended 0.31 Å rms from the pure polar phase, with 4 atoms over 0.7 Å from its sites, and 48% of the way to the Pbcn phase. That end lies at +2.9 meV per formula unit from the monoclinic phase."}}, "r²SCAN+rVV10_structure_of_the_polar_start's_end": {"cell_A": [[10.55, 0.0, 0.0], [0.0, 9.921, 0.0], [0.0, 0.0, 10.025]], "fractional_positions": {"Ge": "0.9890 0.9901 0.0096; 0.2167 0.5189 0.2712; 0.5251 0.2848 0.2967; 0.5265 0.4999 0.5290; 0.4693 0.7490 0.7572; 0.7329 0.4897 0.2375; 0.7391 0.5043 0.7623; 0.7736 0.7394 0.0131", "Hf": "0.9877 0.9930 0.5089; 0.0072 0.2284 0.7764; 0.0114 0.4930 0.5221; 0.9873 0.7505 0.2456; 0.2463 0.2592 0.5344; 0.2377 0.7559 0.5083; 0.5038 0.2580 0.7750; 0.4940 0.5274 0.0150; 0.4807 0.7549 0.2930; 0.7324 0.9710 0.7812; 0.7582 0.2405 0.9971; 0.7640 0.2539 0.5208", "Zr": "0.9969 0.2372 0.2671; 0.0076 0.4837 0.0161; 0.0001 0.7494 0.7565; 0.2564 0.0246 0.2961; 0.2605 0.9971 0.7923; 0.2728 0.2732 0.0575; 0.2393 0.4935 0.7722; 0.2584 0.7676 0.0288; 0.5040 0.0082 0.0378; 0.5110 0.0115 0.5314; 0.7355 0.9915 0.2677; 0.7554 0.7315 0.5009", "O": "0.1618 0.1477 0.1705; 0.1030 0.1352 0.4130; 0.1672 0.1287 0.6711; 0.0866 0.0828 0.9009; 0.0963 0.3908 0.1707; 0.1792 0.4008 0.4073; 0.0983 0.3682 0.6527; 0.1597 0.3532 0.9088; 0.1520 0.6356 0.1422; 0.0763 0.6201 0.3751; 0.1591 0.6152 0.6276; 0.0682 0.5861 0.8555; 0.0783 0.8856 0.1161; 0.1385 0.8776 0.3720; 0.0959 0.8715 0.6221; 0.1606 0.8342 0.8684; 0.4215 0.1779 0.1910; 0.3531 0.1211 0.4440; 0.4224 0.0920 0.6932; 0.3423 0.1093 0.9446; 0.3329 0.4391 0.1610; 0.4351 0.3831 0.4178; 0.3459 0.3475 0.6791; 0.4193 0.3592 0.9268; 0.4243 0.6799 0.1204; 0.3177 0.6400 0.3574; 0.4164 0.6040 0.6267; 0.3233 0.6092 0.9070; 0.3357 0.9166 0.1472; 0.3882 0.8778 0.4180; 0.3378 0.8386 0.6669; 0.4145 0.8652 0.8986; 0.6656 0.1235 0.1315; 0.5996 0.1477 0.3921; 0.6678 0.1049 0.6347; 0.6026 0.1247 0.8935; 0.5868 0.3930 0.1599; 0.6824 0.3844 0.3775; 0.5906 0.3525 0.6186; 0.6633 0.3887 0.8770; 0.6728 0.6136 0.1035; 0.5799 0.6239 0.4040; 0.6702 0.5861 0.6214; 0.5576 0.6273 0.8514; 0.5721 0.8981 0.1901; 0.6449 0.8841 0.4228; 0.5865 0.8536 0.6752; 0.6658 0.8665 0.9440; 0.9118 0.1135 0.1134; 0.8505 0.1187 0.3772; 0.9188 0.1485 0.6167; 0.8423 0.1202 0.8612; 0.8413 0.3787 0.1506; 0.9232 0.3533 0.4167; 0.8418 0.3943 0.6653; 0.9136 0.3473 0.9135; 0.9161 0.6478 0.0817; 0.8210 0.6171 0.3321; 0.9136 0.6471 0.5978; 0.8157 0.6379 0.8518; 0.8222 0.8524 0.1510; 0.8915 0.8613 0.3898; 0.8453 0.8817 0.6440; 0.9050 0.8715 0.9040"}}, "notes_on_the_results": {"doubts": ["The cell that is listed as the monoclinic phase is strongly distorted, and lies 33% of the way to the polar phase.", "The cell that is listed as tetragonal is so only on average. It has distorted with the cell's own period, and only 38% of the Hf and Zr that could have eight bonds keep them. An undistorted tetragonal phase would lie higher."]}, "run_times": ["one phase's search with PET-MAD, and its r²SCAN+rVV10 relaxations in our DFT code, 20 runs (96 atoms): 181 to 988 s each on 8 vCPUs (AMD EPYC, Intel Xeon).", "tighter r²SCAN+rVV10 relaxations of the phases in our DFT code, 7 runs (96 atoms): 53 to 114 s each on 8 vCPUs (AMD EPYC).", "r²SCAN+rVV10 single points in our DFT code, with a search for lower electronic states and Bader charges (96 atoms): 909 s on 16 vCPUs (Intel Xeon).", "the phases, bands and saddle relaxed again in r²SCAN, in our DFT code, with steps from PET-MAD (96 atoms): 177 s on 8 vCPUs (AMD EPYC).", "tighter r²SCAN relaxations of the phases in our DFT code (96 atoms): 280 s on 8 vCPUs (Intel Xeon).", "r²SCAN single points in our DFT code, with a search for lower electronic states (96 atoms): 90 s on 16 vCPUs (AMD EPYC).", "the phases, bands and saddle relaxed again in PBEsol, in our DFT code, with steps from PET-MAD (96 atoms): 111 s on 8 vCPUs (AMD EPYC).", "tighter PBEsol relaxations of the phases in our DFT code (96 atoms): 150 s on 8 vCPUs (Intel Xeon).", "PBEsol single points in our DFT code, with a search for lower electronic states (96 atoms): 36 s on 16 vCPUs (AMD EPYC).", "the phases, bands and saddle relaxed again in LDA, in our DFT code, with steps from PET-MAD (96 atoms): 139 s on 8 vCPUs (AMD EPYC).", "tighter LDA relaxations of the phases in our DFT code (96 atoms): 516 s on 8 vCPUs (Intel Xeon).", "LDA single points in our DFT code, with a search for lower electronic states (96 atoms): 91 s on 16 vCPUs (Intel Xeon).", "HSE06 single points in our DFT code, with a search for lower electronic states (96 atoms): 26 s on one H200."]}